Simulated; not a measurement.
{"series": "Al(CH3)2ClF* + TiF3* → Ti(CH3)F3* + Al(CH3)ClF*, on the clean faces of conductors", "what_changes": "the face", "about": "These values are gathered from the members' own records, and the series may have further members that aren't given here. A pair of members is compared in the methods that have both. The methods disagree on it if two put it in opposite orders, each by more than any stated margin, and it's otherwise too close to tell if one is within that margin. Signs are counted likewise. A percentage is null where the mean size is within the margin. Agreement between methods doesn't show that they're right.", "quantities": [{"quantity": "the reaction's energy, in eV", "methods_and_checks": ["Plane-wave PAW DFT. rev-vdW-DF2 made the structures and vibrations, from starts that learned potentials proposed, and r²SCAN+rVV10, optB88-vdW and RPBE are single points on those structures. optB88-vdW is close kin to rev-vdW-DF2, so their agreement shows little, and RPBE has no dispersion, so it binds large fragments too weakly. A star marks what is adsorbed. Each fragment is alone in its cell on a clean face, where a film that grows is crowded and rough. Energies are electronic, with no zero-point energy unless they say so. Against 9 binding energies of H, O and small molecules on Ru, Rh and Ir, derived from measurements, the mean absolute error was 0.33 eV (29% of the mean size) in rev-vdW-DF2, 0.49 (43%) in r²SCAN+rVV10, 0.33 (29%) in optB88-vdW and 0.29 (25%) in RPBE. In rev-vdW-DF2, all of them were too strong. RPBE's error is mostly that of NH₃ and two alkanes, which it binds too weakly or not at all. In rev-vdW-DF2, 7 differences between them of over 0.2 eV (0.61 on average) were 25% off, and 100% had the right sign. So rev-vdW-DF2 missed our pass mark (0.2 eV and 25%, with differences under 50% off and 85% right in sign). Trends between faces are barely tested. No measured case had a halogen, a precursor or a large ligand, or was on Mo or a compound. In all 26 whole reactions that were checked against tabulated enthalpies (of metal halides, carbonyls and RuO₄), all four methods put the way from the gaseous precursor to the film too far uphill, by a mean 1.6 to 1.9 eV a molecule (47% to 57% of the mean size). Their spread doesn't show this error, and how it's shared among the steps is unknown."], "members": [{"member": "Al₃Ti(110)", "note": "TiF3* has a moment in r²SCAN+rVV10 that differs from rev-vdW-DF2's by over 2 μB, so that energy may include the slab's own magnetism.", "rev-vdW-DF2": -0.73, "r²SCAN+rVV10": -0.75, "optB88-vdW": -0.6, "RPBE": -0.38}, {"member": "γ-TiAl(110)", "note": "TiF3* has a moment, but r²SCAN+rVV10 would make the whole slab a magnet. So that method ran without spin, and its energy includes rev-vdW-DF2's change with spin, of -0.01 eV. TiF3* has a moment in RPBE that differs from rev-vdW-DF2's by over 2 μB, so that energy may include the slab's own magnetism.", "rev-vdW-DF2": -0.68, "r²SCAN+rVV10": -0.87, "optB88-vdW": -0.56, "RPBE": -0.35}], "agreement": {"margin": 0.05, "all methods but RPBE": {"on_each_member's_sign": {"agree": 2, "disagree": 0}, "on_each_pair's_order": {"agree": 0, "disagree": 0, "too_close_to_tell": 1}}, "all methods": {"on_each_member's_sign": {"agree": 2, "disagree": 0}, "on_each_pair's_order": {"agree": 0, "disagree": 0, "too_close_to_tell": 1}}, "r²SCAN+rVV10 against rev-vdW-DF2": {"on_each_member's_sign": {"agree": 2, "disagree": 0}, "on_each_pair's_order": {"agree": 0, "disagree": 0, "too_close_to_tell": 1}, "mean_difference": -0.105, "mean_absolute_difference_as_percent_of_the_mean_size": 14.9, "mean_absolute_difference_in_changes_between_members_as_percent_of_their_mean_size": null}, "optB88-vdW against rev-vdW-DF2": {"on_each_member's_sign": {"agree": 2, "disagree": 0}, "on_each_pair's_order": {"agree": 0, "disagree": 0, "too_close_to_tell": 1}, "mean_difference": 0.125, "mean_absolute_difference_as_percent_of_the_mean_size": 17.7, "mean_absolute_difference_in_changes_between_members_as_percent_of_their_mean_size": null}, "RPBE against rev-vdW-DF2": {"on_each_member's_sign": {"agree": 2, "disagree": 0}, "on_each_pair's_order": {"agree": 0, "disagree": 0, "too_close_to_tell": 1}, "mean_difference": 0.34, "mean_absolute_difference_as_percent_of_the_mean_size": 48.2, "mean_absolute_difference_in_changes_between_members_as_percent_of_their_mean_size": null}}}, {"quantity": "the barrier, as the rise from the reactants to the highest of them, the top and the products, in eV", "methods_and_checks": ["Plane-wave PAW DFT. rev-vdW-DF2 made the structures and vibrations, from starts that learned potentials proposed, and r²SCAN+rVV10, optB88-vdW and RPBE are single points on those structures. optB88-vdW is close kin to rev-vdW-DF2, so their agreement shows little, and RPBE has no dispersion, so it binds large fragments too weakly. A star marks what is adsorbed. Each fragment is alone in its cell on a clean face, where a film that grows is crowded and rough. Energies are electronic, with no zero-point energy unless they say so. Against 15 barriers of small molecules on Ru, Rh, Ir and NiAl, derived from measurements (three are those of functionals that match molecular beams, one of them RPBE), the mean absolute error was 0.41 eV (46% of the mean size) in rev-vdW-DF2, 0.50 (55%) in r²SCAN+rVV10, 0.35 (39%) in optB88-vdW and 0.16 (18%) in RPBE. On average rev-vdW-DF2 put the 7 from the gas 0.56 eV (77%) too low, the 5 splittings on the surface 0.29 eV (31%) too low and the 3 recombinations 0.28 eV (22%) too high. In rev-vdW-DF2, 29 differences between them of over 0.2 eV (0.87 on average) were 58% off, and 86% had the right sign. So rev-vdW-DF2 missed our pass mark (0.2 eV and 25%, with differences under 50% off and 85% right in sign). RPBE met it. Trends between faces are barely tested. No measured case had a halogen, a precursor or a large ligand, or was on Mo or a silicide. In all 26 whole reactions that were checked against tabulated enthalpies (of metal halides, carbonyls and RuO₄), all four methods put the way from the gaseous precursor to the film too far uphill, by a mean 1.6 to 1.9 eV a molecule (47% to 57% of the mean size). Their spread doesn't show this error, and how it's shared among the steps is unknown."], "members": [{"member": "Al₃Ti(110)", "note": "TiF3* has a moment in r²SCAN+rVV10 that differs from rev-vdW-DF2's by over 2 μB, so that energy may include the slab's own magnetism. The minimum just before the top, with the reactants side by side, lies 0.33 eV below them apart, so the barrier from there is that much higher.", "rev-vdW-DF2": 1.17, "r²SCAN+rVV10": 1.25, "optB88-vdW": 1.18, "RPBE": 1.39}, {"member": "γ-TiAl(110)", "note": "TiF3* has a moment, but r²SCAN+rVV10 would make the whole slab a magnet. So that method ran without spin, and its energy includes rev-vdW-DF2's change with spin, of -0.01 eV. TiF3* has a moment in RPBE that differs from rev-vdW-DF2's by over 2 μB, so that energy may include the slab's own magnetism. ", "rev-vdW-DF2": 0.59, "r²SCAN+rVV10": 0.51, "optB88-vdW": 0.62, "RPBE": 0.93}], "agreement": {"margin": 0.05, "all methods but RPBE": {"on_each_member's_sign": {"agree": 2, "disagree": 0}, "on_each_pair's_order": {"agree": 1, "disagree": 0}}, "all methods": {"on_each_member's_sign": {"agree": 2, "disagree": 0}, "on_each_pair's_order": {"agree": 1, "disagree": 0}}, "r²SCAN+rVV10 against rev-vdW-DF2": {"on_each_member's_sign": {"agree": 2, "disagree": 0}, "on_each_pair's_order": {"agree": 1, "disagree": 0}, "mean_difference": 0.0, "mean_absolute_difference_as_percent_of_the_mean_size": 9.1, "mean_absolute_difference_in_changes_between_members_as_percent_of_their_mean_size": 27.6}, "optB88-vdW against rev-vdW-DF2": {"on_each_member's_sign": {"agree": 2, "disagree": 0}, "on_each_pair's_order": {"agree": 1, "disagree": 0}, "mean_difference": 0.02, "mean_absolute_difference_as_percent_of_the_mean_size": 2.3, "mean_absolute_difference_in_changes_between_members_as_percent_of_their_mean_size": 3.4}, "RPBE against rev-vdW-DF2": {"on_each_member's_sign": {"agree": 2, "disagree": 0}, "on_each_pair's_order": {"agree": 1, "disagree": 0}, "mean_difference": 0.28, "mean_absolute_difference_as_percent_of_the_mean_size": 31.8, "mean_absolute_difference_in_changes_between_members_as_percent_of_their_mean_size": 20.7}}}]}